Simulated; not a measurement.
{"material": "amorphous SiO₂/largely crystalline HfO₂ with an oxide layer of 50% P and 50% Tc", "family": "dipole layers between amorphous silica and largely crystalline hafnia", "design": {"dopant": "P", "codopant": "Tc", "share": 50}, "added_cations_1e14_per_cm2": {"P": 3.63, "Tc": 3.63}, "method": "Learned potentials made this structure. NEP89 quenched the two films, and PET-MAD relaxed them, and then, with every mass set to 25 u, melted the middle of the stack at 5000 K, held it at 3200 K for 4.5 ps, cooled it to 1400 K in 9 ps and then to 100 K, and relaxed it. r²SCAN at 500 eV (PAW, Γ point, dipole correction) then relaxed it for up to 12 steps, towards 0.12 eV/Å. Atoms tagged 0 stayed where the potentials put them, and those tagged 2 moved as one body. The undoped stacks' and crystalline oxides' values were calculated beforehand in the DFT code, with the same PAW files. A threshold shift is the vacuum step of a blank, which is the same stack with a layer of HfO₂, less this stack's. In trials with P alone, no chain of bonds joined the silica to the hafnia in 3 of 16 cells. The shift of such a cell is that of two separate faces with the oxide between them, and not of a bonded gate stack. In trials with Tc alone, no chain of bonds joined the silica to the hafnia in 8 of 11 cells. The shift of such a cell is that of two separate faces with the oxide between them, and not of a bonded gate stack.", "check_against_measurements": "This method missed its check: for six elements, differences between mean shifts were 0.32 V off, where 0.25 was allowed and predicting no change gives 0.44. That supports a large change's direction, and not its size. The other quantities are unchecked. No measured shift was compared for P. No measured shift was compared for Tc.", "limits": "There is no silicon channel, gate metal or fixed charge, and the layer was put at the interface by hand. The potentials have no explicit long-range electrostatics. PET-MAD's energies favour large dipoles more than r²SCAN's do, so it probably exaggerates differences between layers. The slab's free faces can set its gap. The melt's height is fixed by an assumed volume for each oxide, which the added thickness mostly repeats.", "note": "This is one small glass. Its step scatters from glass to glass by 0.6 to 1.2 V, depending on the layer, so only the mean of many is a prediction. A state's shares are as the DFT code divides it among the atoms, and another division would give other shares.", "zero_of_the_shifts": "The blank only adds HfO₂ to HfO₂, which should shift nothing, yet its vacuum step lies 0.26 ± 0.05 V from that of the stack with no layer, for an unknown cause. So the zero of these shifts is unsure by about that much, and those from the blank were mostly more negative than the measured ones.", "r2SCAN": {"vacuum_step_hafnia_less_silica_eV": -2.602, "slab_gap_eV": 0.579, "highest_filled_state_shares": {"O": 0.96, "Si": 0.04, "Hf": 0.0, "Tc": 0.0, "P": 0.0}, "lowest_empty_state_shares": {"O": 0.51, "Si": 0.0, "Hf": 0.01, "Tc": 0.48, "P": 0.01}, "threshold_shift_V": 0.927, "largest_force_left_eV_per_angstrom": 0.445, "dopants": {"P": {"effective_coordination_number": 3.86, "oxygen_bond_angstrom": 1.537, "share_of_its_oxygens_on_Si": 0.0, "share_of_its_oxygens_on_Hf": 0.6}, "Tc": {"effective_coordination_number": 3.92, "oxygen_bond_angstrom": 1.728, "share_of_its_oxygens_on_Si": 0.0, "share_of_its_oxygens_on_Hf": 0.31}}, "Si_O_Si_bridges": 48, "oxygens_on_one_Si": 0, "O_O_bonds": 0}, "structure_from_the_learned_potentials": {"cell_angstrom": [10.5, 10.5, 32.0], "elements": "O O O Si O O O Si Si Si O O O O Si O O O O O O O O O O Si Si O O O Si Si O Si O O Si O O O Si Si Si O Si O O Si O O O O O O O O Si O Si O O Si Si O Si O Si Si O Si O O O Hf O O Hf O O Hf O O O Hf O O Hf Hf Hf O O Hf Hf O O O Hf Hf O O O O O O O Hf O Hf Hf Hf O O O O O O O Hf O O Hf O O Hf O Hf O O O Hf Hf O Hf O O O O O O O O Hf Hf O O O Tc O P O P O O O O Tc O O O P O O O O O O O P O O O O Tc O O Tc", "tags": "10011101101011011000001010011010111000100000101001110010001011000011011122122111111212222111221121222212211112121222111122112111111121211222212111111111111111111111111111111111", "positions_angstrom": [[8.213, 10.486, 12.356], [8.244, 7.063, 5.411], [1.873, 1.411, 7.23], [3.106, 3.869, 12.292], [2.324, 5.259, 12.695], [2.493, 6.344, 10.388], [1.326, 9.439, 7.5], [6.959, 6.53, 10.954], [9.863, 2.672, 9.84], [7.905, 9.722, 8.707], [7.221, 2.606, 12.5], [9.821, 8.393, 6.69], [8.001, 7.699, 11.518], [2.144, 2.673, 12.84], [4.308, 3.884, 6.62], [1.426, 0.261, 12.092], [5.726, 3.321, 10.391], [9.495, 9.501, 9.036], [7.973, 9.884, 5.496], [5.726, 4.216, 5.896], [7.394, 2.097, 5.764], [3.8, 10.243, 7.725], [8.35, 8.49, 17.01], [7.485, 3.846, 7.813], [7.433, 5.964, 9.519], [7.238, 3.66, 6.2], [0.405, 1.994, 6.98], [0.705, 2.488, 10.714], [6.762, 5.224, 11.928], [1.698, 5.361, 7.967], [4.861, 8.284, 11.923], [2.68, 9.256, 8.347], [3.209, 3.836, 10.665], [2.214, 9.516, 11.438], [8.692, 1.797, 10.526], [7.784, 0.582, 7.826], [1.443, 4.853, 6.436], [3.001, 4.612, 5.925], [4.682, 3.727, 12.767], [8.394, 4.509, 5.422], [8.338, 4.94, 8.671], [3.43, 1.327, 7.62], [1.965, 6.646, 8.906], [0.536, 7.417, 8.963], [7.428, 9.252, 11.654], [4.382, 4.26, 8.224], [9.354, 4.21, 9.704], [0.031, 8.687, 8.092], [7.431, 8.528, 7.668], [2.123, 9.649, 9.827], [3.835, 9.497, 11.608], [6.108, 9.062, 12.592], [0.649, 3.451, 6.343], [0.347, 5.81, 5.633], [7.114, 9.74, 10.107], [4.195, 2.248, 6.533], [9.213, 5.822, 5.948], [9.158, 5.789, 7.575], [6.117, 3.704, 11.948], [9.852, 1.128, 6.1], [3.973, 7.146, 12.649], [0.927, 1.813, 12.188], [8.248, 0.815, 6.272], [3.086, 7.684, 8.287], [8.273, 8.459, 6.253], [10.147, 2.132, 8.375], [2.548, 6.702, 11.98], [4.304, 3.354, 9.59], [3.798, 1.894, 9.092], [8.467, 1.59, 12.126], [1.652, 8.088, 12.049], [5.569, 7.373, 10.737], [9.143, 0.99, 24.313], [5.22, 9.826, 25.014], [1.19, 8.109, 15.989], [3.946, 2.684, 26.211], [5.419, 6.147, 24.701], [10.472, 2.815, 22.234], [2.164, 9.446, 22.45], [4.445, 4.271, 22.054], [9.278, 0.42, 16.078], [4.809, 6.151, 22.635], [0.205, 0.638, 20.851], [2.839, 7.709, 25.958], [0.858, 6.636, 18.242], [1.051, 4.36, 24.518], [5.313, 2.614, 24.671], [7.773, 0.947, 25.849], [0.382, 6.356, 24.501], [8.706, 6.455, 18.451], [5.55, 9.581, 18.111], [8.431, 0.264, 20.817], [2.599, 4.362, 25.82], [3.4, 9.664, 26.406], [8.855, 3.718, 23.986], [7.251, 7.035, 23.571], [10.481, 2.558, 24.778], [3.841, 0.772, 22.084], [6.018, 8.095, 25.503], [6.868, 5.934, 26.198], [3.805, 4.267, 24.175], [6.333, 4.332, 24.294], [2.602, 4.616, 21.14], [8.733, 9.468, 25.811], [1.145, 8.304, 25.048], [1.035, 6.0, 21.22], [8.358, 2.289, 20.876], [5.48, 9.469, 20.141], [8.675, 4.054, 21.99], [7.994, 7.568, 25.372], [4.905, 2.386, 22.734], [9.142, 2.617, 26.33], [1.281, 1.252, 15.359], [1.468, 2.692, 26.383], [1.569, 6.118, 26.262], [1.123, 0.701, 24.842], [3.539, 10.136, 20.345], [8.559, 7.664, 22.049], [9.2, 9.736, 22.427], [1.854, 6.624, 22.937], [10.23, 9.797, 24.249], [3.873, 7.737, 24.299], [9.535, 7.861, 23.925], [6.409, 2.844, 20.063], [6.157, 0.004, 26.589], [4.59, 6.252, 18.881], [7.381, 8.893, 20.855], [2.052, 1.668, 22.19], [5.29, 2.989, 18.204], [3.616, 7.795, 22.237], [3.136, 3.43, 19.278], [6.213, 3.064, 15.784], [7.905, 4.26, 25.696], [4.864, 7.582, 20.389], [6.436, 0.885, 24.284], [4.913, 9.501, 22.5], [9.916, 5.737, 22.577], [6.667, 2.699, 26.179], [9.298, 5.993, 25.708], [3.823, 0.887, 24.335], [4.024, 5.975, 26.22], [1.356, 9.25, 20.665], [2.698, 1.083, 25.982], [7.943, 6.028, 20.848], [4.145, 9.326, 15.926], [6.614, 10.074, 15.971], [1.676, 7.944, 17.577], [6.408, 0.775, 20.509], [5.184, 10.045, 16.641], [10.379, 7.86, 20.949], [0.871, 2.004, 21.276], [8.473, 5.774, 15.92], [4.266, 2.318, 20.53], [6.654, 3.913, 21.749], [1.268, 9.375, 18.543], [8.138, 10.409, 17.111], [4.845, 1.096, 16.718], [6.164, 6.327, 17.65], [3.38, 7.627, 17.754], [5.906, 2.285, 16.973], [7.151, 1.532, 17.656], [2.562, 2.4, 17.631], [2.353, 7.464, 20.553], [9.908, 4.871, 20.14], [6.592, 7.471, 15.311], [8.7, 10.379, 18.857], [10.256, 2.474, 17.323], [8.566, 5.43, 19.517], [3.089, 5.144, 18.342], [7.702, 4.226, 19.14], [1.296, 2.676, 19.995], [1.28, 4.004, 15.622], [7.506, 6.94, 16.604], [9.916, 1.897, 12.857], [4.984, 4.665, 20.046], [1.209, 2.539, 16.452]]}, "structure_after_r2SCAN": {"cell_angstrom": [10.5, 10.5, 32.0], "elements": "O O O Si O O O Si Si Si O O O O Si O O O O O O O O O O Si Si O O O Si Si O Si O O Si O O O Si Si Si O Si O O Si O O O O O O O O Si O Si O O Si Si O Si O Si Si O Si O O O Hf O O Hf O O Hf O O O Hf O O Hf Hf Hf O O Hf Hf O O O Hf Hf O O O O O O O Hf O Hf Hf Hf O O O O O O O Hf O O Hf O O Hf O Hf O O O Hf Hf O Hf O O O O O O O O Hf Hf O O O Tc O P O P O O O O Tc O O O P O O O O O O O P O O O O Tc O O Tc", "tags": "10011101101011011000001010011010111000100000101001110010001011000011011122122111111212222111221121222212211112121222111122112111111121211222212111111111111111111111111111111111", "positions_angstrom": [[8.195, 10.49, 12.364], [8.244, 7.063, 5.411], [1.873, 1.411, 7.23], [3.099, 3.864, 12.271], [2.318, 5.25, 12.693], [2.499, 6.341, 10.388], [1.326, 9.439, 7.5], [6.956, 6.531, 10.95], [9.854, 2.673, 9.83], [7.905, 9.722, 8.707], [7.219, 2.615, 12.487], [9.821, 8.393, 6.69], [7.99, 7.697, 11.534], [2.149, 2.655, 12.815], [4.308, 3.884, 6.62], [1.401, 0.248, 12.075], [5.725, 3.324, 10.382], [9.495, 9.501, 9.036], [7.973, 9.884, 5.496], [5.726, 4.216, 5.896], [7.394, 2.097, 5.764], [3.8, 10.243, 7.725], [8.368, 7.907, 16.899], [7.485, 3.846, 7.813], [7.431, 5.964, 9.522], [7.238, 3.66, 6.2], [0.405, 1.994, 6.98], [0.696, 2.494, 10.709], [6.75, 5.229, 11.935], [1.698, 5.361, 7.967], [4.853, 8.277, 11.922], [2.68, 9.256, 8.347], [3.208, 3.842, 10.652], [2.203, 9.502, 11.437], [8.693, 1.784, 10.522], [7.784, 0.582, 7.826], [1.443, 4.853, 6.436], [3.001, 4.612, 5.925], [4.677, 3.728, 12.76], [8.394, 4.509, 5.422], [8.338, 4.94, 8.671], [3.43, 1.327, 7.62], [1.965, 6.646, 8.906], [0.536, 7.417, 8.963], [7.418, 9.252, 11.65], [4.382, 4.26, 8.224], [9.343, 4.208, 9.715], [0.031, 8.687, 8.092], [7.431, 8.528, 7.668], [2.131, 9.641, 9.832], [3.82, 9.488, 11.638], [6.099, 9.056, 12.596], [0.649, 3.451, 6.343], [0.347, 5.81, 5.633], [7.107, 9.735, 10.109], [4.195, 2.248, 6.533], [9.213, 5.822, 5.948], [9.158, 5.789, 7.575], [6.111, 3.708, 11.93], [9.852, 1.128, 6.1], [3.971, 7.133, 12.65], [0.92, 1.802, 12.166], [8.248, 0.815, 6.272], [3.086, 7.684, 8.287], [8.273, 8.459, 6.253], [10.147, 2.132, 8.375], [2.548, 6.692, 11.973], [4.305, 3.352, 9.579], [3.798, 1.894, 9.092], [8.459, 1.59, 12.115], [1.645, 8.073, 12.057], [5.562, 7.371, 10.738], [8.985, 0.43, 24.154], [5.061, 9.266, 24.855], [1.408, 8.156, 15.586], [3.788, 2.124, 26.053], [5.26, 5.587, 24.543], [10.292, 2.237, 22.099], [2.049, 8.893, 22.216], [4.289, 3.717, 21.906], [9.447, -0.243, 16.149], [4.649, 5.591, 22.462], [0.017, 0.038, 20.751], [2.681, 7.149, 25.799], [0.632, 6.276, 17.381], [0.893, 3.8, 24.36], [5.154, 2.054, 24.512], [7.615, 0.387, 25.691], [0.223, 5.796, 24.342], [8.494, 5.949, 18.295], [5.648, 8.904, 17.89], [8.252, -0.29, 20.735], [2.441, 3.803, 25.662], [3.242, 9.104, 26.248], [8.678, 3.15, 23.822], [7.1, 6.462, 23.402], [10.322, 1.998, 24.62], [3.694, 0.205, 21.895], [5.86, 7.535, 25.344], [6.709, 5.374, 26.04], [3.647, 3.707, 24.017], [6.175, 3.772, 24.136], [2.409, 4.014, 21.053], [8.575, 8.908, 25.653], [0.986, 7.744, 24.89], [0.892, 5.442, 21.088], [8.162, 1.733, 20.751], [5.354, 8.876, 19.942], [8.479, 3.489, 21.862], [7.836, 7.008, 25.214], [4.748, 1.817, 22.554], [8.984, 2.057, 26.172], [1.226, 1.034, 15.048], [1.31, 2.133, 26.225], [1.411, 5.558, 26.104], [0.965, 0.141, 24.684], [3.423, 9.562, 20.126], [8.42, 7.106, 21.906], [8.952, 9.177, 22.321], [1.697, 6.09, 22.786], [10.072, 9.237, 24.091], [3.714, 7.177, 24.141], [9.385, 7.3, 23.766], [6.228, 2.286, 19.886], [5.998, -0.556, 26.43], [4.28, 5.706, 18.716], [7.254, 8.333, 20.651], [1.898, 1.101, 22.009], [5.378, 2.392, 17.959], [3.468, 7.234, 22.084], [2.856, 2.893, 19.192], [6.308, 2.323, 15.549], [7.747, 3.7, 25.538], [4.709, 7.006, 20.191], [6.278, 0.325, 24.126], [4.772, 8.935, 22.296], [9.747, 5.17, 22.407], [6.508, 2.139, 26.021], [9.139, 5.433, 25.55], [3.664, 0.327, 24.177], [3.866, 5.415, 26.062], [1.246, 8.67, 20.427], [2.54, 0.523, 25.823], [7.838, 5.475, 20.68], [4.366, 8.644, 15.626], [6.761, 9.547, 15.806], [1.616, 7.603, 17.147], [6.251, 0.2, 20.299], [5.295, 9.41, 16.431], [10.248, 7.33, 20.811], [0.68, 1.413, 21.146], [8.117, 4.869, 15.89], [4.103, 1.75, 20.315], [6.464, 3.406, 21.554], [1.149, 8.858, 18.318], [8.191, 9.705, 17.046], [4.895, 0.429, 16.589], [5.922, 5.691, 17.436], [3.266, 7.137, 17.5], [5.98, 1.625, 16.777], [7.216, 0.856, 17.485], [2.416, 1.951, 17.46], [2.213, 6.866, 20.355], [9.848, 4.41, 19.87], [6.756, 6.979, 15.228], [8.714, 9.802, 18.744], [10.142, 2.306, 16.931], [8.452, 4.877, 19.367], [2.702, 4.659, 18.335], [7.602, 3.679, 18.988], [1.048, 2.089, 19.847], [1.465, 3.759, 15.466], [7.376, 6.184, 16.56], [9.91, 1.899, 12.848], [4.743, 4.081, 19.812], [1.163, 2.271, 16.191]]}, "run_times": ["melt and quench of 2 cells with the learned potential PET-MAD, 64 runs (176 atoms): 3,109 to 8,227 s each on 4 vCPUs (AMD EPYC, Intel Xeon).", "r²SCAN relaxation, 126 runs (176 atoms): 161 to 2,006 s each on 16 vCPUs (AMD EPYC, Intel Xeon).", "HSE06 single point, 3 runs (176 atoms): 823 to 1,023 s each on 16 vCPUs (AMD EPYC)."]}